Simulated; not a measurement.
{"formula": "B6P", "space_group": "R-3m", "property": "relaxed structure and ground state", "method": {"name": "r²SCAN0", "program": "dft", "in_general": "The crystal is relaxed with density functional theory in a plane-wave PAW code, using r²SCAN0, a hybrid of r²SCAN with a quarter of exact exchange, with spin. DFT starts from a learned potential's guess (PET-MAD or PET-OMat) where that lies near the starting structure, and from the starting structure too where the guess goes far. A few collinear magnetic orders are tried wherever a moment survives, and the relaxation keeps the starting symmetry unless such an order lowers it. All this is at 0 K, for perfectly ordered crystals, without zero-point energy, spin–orbit coupling, a Hubbard U or long-range dispersion forces. Here r²SCAN relaxes each crystal first and searches its magnetic orders. r²SCAN0 then relaxes it again on a coarser k-mesh, and its energy is corrected to the usual mesh by the change that r²SCAN shows between the two. In HSE06, where we tested it, that leaves an error of about 2 meV per atom in an insulator, and up to 20 in a metal. Where both functionals give a crystal no moments and a gap of over 0.15 eV, and r²SCAN shows that the coarser mesh displaces its structure, that is corrected in the same way.", "caveats": ["Here k is in the reciprocal axes of the conventional cell. r²SCAN0 is meant for wide gaps. In our tests, those that it put under 5 eV were 0.8 eV too wide on average."]}, "structure": {"cell": {"a": 5.96, "c": 11.781}, "sites": [["B", "18h", 0.1044, 0.8956, 0.3826], ["B", "18h", 0.1555, 0.8445, 0.5284], ["P", "6c", 0, 0, 0.0946]], "relaxed_in": "r²SCAN0", "starting_structure": "a calculated one from the Materials Project", "before_relaxation": {"space_group": "R-3m", "cell": {"a": 5.979, "c": 11.828}, "sites": [["B", "18h", 0.1046, 0.8954, 0.3826], ["B", "18h", 0.1556, 0.8444, 0.5285], ["P", "6c", 0, 0, 0.0947]]}}, "values": {"volume_Å3_per_atom": 8.63, "density_g_per_cm3": 2.63, "formation_energy_eV_per_atom": -0.344, "band_gap_eV": 4.04, "least_direct_gap_eV": 4.31, "magnetic_order": "none"}, "notes_on_the_results": {"notes": ["Relaxed B₆P: space group R-3m, 14 atoms in the primitive cell, 8.63 Å³ per atom, 2.63 g/cm³", "Neighbours: B1 has 6 B at 1.73 to 1.87 Å. B2 has 5 B (2 at 1.74, 2 at 1.76 and 1 at 1.80 Å) and 1 P at 1.91 Å. P has 3 B at 1.91 Å and 1 P at 2.23 Å.", "Formation energy: −0.344 eV per atom, from α-rhombohedral B (space group R-3m) and black P (space group Cmce; measured enthalpies usually start from red P or else from white P, which lies higher).", "Magnetism: no moments.", "r²SCAN had relaxed the crystal to 8.72 Å³ per atom.", "Band gap (r²SCAN0): 4.04 eV, indirect, from the zone-boundary point k = (0, 0, 1.5) to the zone-boundary point k = (0.5, 0, 0.5). The least direct gap is 4.31 eV, at the zone-boundary point k = (0.5, 0, 0.5). On this structure r²SCAN's gap is 2.72 eV, from a point near k = (0.25, 0, 0.23) to the zone-boundary point k = (0.5, 0, 0.5), and its least direct gap is 2.75 eV. Here k is in the reciprocal axes of the conventional cell. r²SCAN0 is meant for wide gaps. In our tests, those that it put under 5 eV were 0.8 eV too wide on average."]}, "run_times": {"this_calculation": ["r²SCAN single point, 4 runs (14 atoms): from 4 s (50 k-points) to 7 s (7×7×7 k-mesh) on 4 vCPUs (AMD EPYC), summing to 23 s.", "r²SCAN relaxation (14 atoms, 80 k-points, 6 steps): 9 s on 4 vCPUs (AMD EPYC).", "r²SCAN0 relaxation (14 atoms, 50 k-points, 6 steps): 17 s on 16 vCPUs (AMD EPYC).", "r²SCAN single point with band energies, 3 runs (14 atoms, 80 k-points): from 3 s (bands at 33 k-points) to 5 s (bands at 74 k-points) on 4 vCPUs (AMD EPYC), summing to 11 s.", "r²SCAN0 single point with band energies (14 atoms, 80 k-points, bands at 4 k-points): 10 s on 16 vCPUs (AMD EPYC).", "Together these used 10 vCPU-minutes."]}}